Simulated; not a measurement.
{"formula": "Y3Mg3AgGa2", "space_group": "P-62m", "property": "optical response and colour of a metal", "method": {"name": "r²SCAN", "program": "dft", "known_error": "In our tests on 21 metals, its reflectance near 633 nm missed the measured one by 4 percentage points in the median, but by 19 to 28 in copper, TiN and AuAl₂, and in an earlier test by 38 in VN."}, "notes": ["The spectrum is that of independent particles, without local fields or spin–orbit coupling. The free electrons' damping isn't calculated, but taken as 0.1 eV. The transitions between bands are smeared by 0.1 eV, and their lifetimes, which would smooth peaks and dips, are left out.", "A reflectance is a flat surface's at normal incidence, and the colour is that of its mirror reflection in daylight. They and ε are means over polarisations. The film is free-standing and has that mean ε, and the sunlight is AM1.5G. The sphere is far smaller than the wavelength, and a value for a range is a mean over photon energy. The dip is the lowest clear local minimum from 390 to 750 nm, and its place is only rough.", "The lowest plasmon is taken as the first energy at which ε₁ rises through zero with an ε₂ under 2, or under 5 if that zero is sharp. The strongest peak of energy loss can lie far higher. Over 8 eV ε₁ often grazes zero, so the plasmon can be many eV wide, and another zero could have counted. Its energy hasn't been tested against measurement."], "structure": {"cell": {"a": 7.365, "c": 4.358}, "sites": [["Y", "3f", 0.4222, 0, 0], ["Mg", "3g", 0.7547, 0, 0.5], ["Ag", "1a", 0, 0, 0], ["Ga", "2d", "1/3", "2/3", 0.5]], "relaxed_in": "r²SCAN", "starting_structure": "a calculated one from the Open Quantum Materials Database"}, "values": {"unscreened_plasma_energy_of_free_electrons_eV": 3.1, "least_unscreened_plasma_energy_over_polarisations_eV": 1.99, "polarisation_of_plasmon_and_onset": "along c", "lowest_plasmon_eV": 12.4, "interband_onset_eV": null, "reflectance_percent": {"450 nm": 55, "550 nm": 62, "633 nm": 57, "650 nm": 57}, "permittivity_at_633_nm": {"ε1": -2.5, "ε2": 22}, "dip_in_reflectance": {"wavelength_nm": 620, "reflectance_percent": 56}, "interband_ε2": {"0.5 eV": 55, "0.75 eV": 38, "1 eV": 26, "1.25 eV": 27, "1.5 eV": 27, "2 eV": 22, "3 eV": 9.1, "5 eV": 6.7}, "plasmonic_quality_−ε1/ε2_at_633_nm": 0.11, "colour_CIELAB": {"L*": 82, "a*": -7, "b*": 4, "C*": 8}, "sunlight_absorbed_by_an_opaque_piece_percent": 41, "daylight_through_a_10_nm_film_percent": 21, "width_of_hyperbolic_range_eV": 0.0, "absorption_of_a_small_sphere_in_water_um2_per_um3": {"400 to 700 nm": 19, "700 to 1350 nm": 5.6}, "mean_interband_ε2_from_800_to_2500_nm": 32}, "ground_state": {"method": "r²SCAN", "program": "dft", "energy_above_hull_meV_per_atom": 0, "magnetic_order": "none"}, "notes_on_the_results": {"notes": ["The free electrons' plasma energy is 3.10 eV (2.0 across c and 4.6 along c). The plasmon is given for light polarised along c, where the crystal conducts best. That polarisation's ε₁ first rises through zero at 2.15 eV, but with an ε₂ of 13 that is too damped to count as a plasmon. The lowest zero that is sharp, or has little loss, is the plasmon at 12.40 eV.", "For light polarised along c, the ε₂ of the transitions between bands is already over 1 at 0.3 eV, the lowest energy that is looked at, so no onset is given. A clear window, in which it stays under 1 just above the plasmon, is looked for only where the plasmon lies under 5 eV.", "At 633 nm, by axis, ε is −3.6 + 26i across c and −0.42 + 14i along c. Depending on the polarisation, it reflects 60% across c and 49% along c, a contrast of 12 points by the unrounded values.", "The absorption of a small sphere of it in water has no strong, clear peak between 0.5 and 5 eV, but rises to 76 μm² per μm³ by 5 eV. The sphere's plasmon needs ε₁ near −3.5 and a small ε₂.", "From 0.3 eV, the lowest energy that is looked at, to 1.65 eV, ε₁ is negative for one polarisation and positive for another, and that is the widest of several such stretches. But to count as hyperbolic it has to be larger in size than ε₂ in both, and no such range is 0.05 eV wide. Within that stretch it comes nearest at 1.12 eV, where ε is 13 + 31i across c and −13 + 21i along c."]}, "run_times": {"this_property": ["r²SCAN single point with independent-particle optics (9 atoms, 360 k-points, 73 empty bands, k·p interpolation between the k-points): 15 min on 4 vCPUs (AMD EPYC)."]}}